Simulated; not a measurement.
{"formula": "Ni7InGe2", "space_group": "I4/mmm", "property": "orbital make-up of the electronic states", "method": {"name": "r²SCAN, with Löwdin's projections of the states", "program": "our DFT code", "known_error": "In our tests on 61 crystals, our DFT code and VASP agreed within 0.05 eV on a centre and 1 point on a share nine times in ten, but another choice of orbitals often changes a share by 10 to 60% of itself, and typically moves a centre by 0.1 eV, or by 0.3 for an early metal's d and 0.7 for a metal's p."}, "notes": ["Our DFT code projects the states on free atoms' orbitals, made orthogonal by Löwdin's method, and our own script averages over energy, so counts and shares are approximate.", "A shell's centre is the mean energy of the middle 80% of its filled states, over all its element's atoms, and its marks are the means around their 10% and 90% points. Its count includes its share of the bonds, so a formally empty shell has one too.", "Energies are from the Fermi level, and states are counted down to −12 eV, or −17 for In 5s, In 5p, Ge 4s and Ge 4p. A shell may have gaps between its marks, so its centre is a mean and needn't be a level. Weight in a distant band can pull a mark far out, and the centre too.", "Densities of states are of both spins, and are converged to about 5%, except beside narrow peaks and in dips. Those at the Fermi level are averaged over about 0.1 eV, so beside a steep edge they take in its tail.", "The rest of the states lies in shells that aren't named, such as most elements' outer s, or in no orbital, as between the atoms. Most metals' empty p shells aren't projected on, so their neighbours' counts and shares take in part of that weight.", "These states are calculated without spin–orbit coupling, which would split In 5p."], "values": {"filled_shells": {"Ni 3d": {"electrons_per_atom": 8.9, "centre_eV": -1.86, "lower_mark_eV": -3.5, "upper_mark_eV": -0.7}, "In 5s": {"electrons_per_atom": 1.3, "centre_eV": -6.81, "lower_mark_eV": -8.5, "upper_mark_eV": -3.0}, "In 5p": {"electrons_per_atom": 2.5, "centre_eV": -3.77, "lower_mark_eV": -6.8, "upper_mark_eV": -1.6}, "Ge 4s": {"electrons_per_atom": 1.5, "centre_eV": -9.88, "lower_mark_eV": -11.2, "upper_mark_eV": -5.2}, "Ge 4p": {"electrons_per_atom": 3.2, "centre_eV": -4.27, "lower_mark_eV": -6.0, "upper_mark_eV": -1.7}}, "states_at_the_fermi_level_per_eV_per_atom": 0.4, "mean_states_per_eV_per_atom_in_ranges_from_the_fermi_level": {"−1.5 to 0 eV": 1.77, "−0.3 to 0 eV": 0.42, "0 to 0.3 eV": 0.45, "0 to 1.5 eV": 0.44}, "shares_at_the_fermi_level_percent": {"Ni 3d": 70, "Ge 4p": 13, "In 5p": 5, "Ge 4s": 2, "In 5s": 1, "the rest": 9}, "states_at_the_fermi_level_per_eV_per_atom_of_its_element": {"Ni 3d": 0.4, "In 5s": 0.047, "In 5p": 0.22, "Ge 4s": 0.043, "Ge 4p": 0.26}}, "structure": {"cell": {"a": 3.763, "c": 18.238}, "sites": [["Ni", "2a", 0, 0, 0], ["Ni", "4d", 0, 0.5, 0.25], ["Ni", "8g", 0, 0.5, 0.0995], ["In", "2b", 0, 0, 0.5], ["Ge", "4e", 0, 0, 0.1732]], "relaxed_in": "r²SCAN", "starting_structure": "a calculated one from the Alexandria database"}, "ground_state": {"method": "r²SCAN", "program": "our DFT code", "energy_above_hull_meV_per_atom": 128, "magnetic_order": "none"}, "notes_on_the_results": {"notes": ["Within 1.5 eV of the Fermi level the density of states, per eV and atom and averaged over about 0.1 eV, is highest (3.06) at −1.30 eV. It stays above half of that from −2.98 to −0.73 eV, which reaches beyond those 1.5 eV. Within 1.5 eV of the Fermi level it is lowest (0.38) at −0.05 eV."]}, "run_times": {"this_property": ["Our DFT code, r²SCAN single point with density of states (10 atoms, 10×10×10 k-mesh, 18×18×18 k-mesh for the density of states): 40 s on 16 vCPUs (Intel Xeon)."]}}